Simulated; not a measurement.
{"material": "amorphous Al₇₆B₂₄ oxide", "family": "silicate glasses and oxynitrides", "design": {"base": "Al", "second": "B", "second_percent": 24, "third": null, "third_percent": 0, "fourth": null, "fourth_percent": 0, "nitrogen": 0}, "nominal_atomic_percent": {"Al": 30.4, "B": 9.6, "O": 60.0}, "method": "The learned potential PET-MAD-S 1.6 cooled 6 melts of about 100 atoms (starting temperature 3500 to 3700 K) at 95 to 100 K/ps, with its pressure corrected to DFT's, to 45% of their starting temperature, and then to 300 K in a few ps. r²SCAN+rVV10 then relaxed each glass's atoms and volume at 0 K. Springs kept the hot anions from pairing. So fast a quench leaves more disorder than a real glass has, and the composition may really crystallise or unmix. VASP then calculated the cells in r²SCAN+rVV10 at one k-point, without spin. A cell counts as relaxed if no force is over 0.15 eV/Å. A learned potential proposes how the ions follow a strain or a field, and directions in which it slides are pinned. That can leave one cell's modulus a fifth too high. The moduli are Voigt's averages, an upper bound. Neighbours are counted within 1.32 times the cation's usual distance to its three nearest anions, and their means are over the cations. The mean bond length averages each kind of bond's median. The formation energy is from the elements' crystals and molecules, whose runs had their own cutoff and k-meshes, with no correction. The electrons' responses are plain r²SCAN's. The spectrum is of independent electrons on a finer mesh, with the empty bands raised by HSE06's shift. Tauc's line is fitted where α is 30,000 to 200,000 per cm, and no gap is given where it ends well below the cells' lowest transitions. The index is at 633 nm, from ε∞ in a finite field, with that spectrum's dispersion.", "check_against_measurements": {"summary": "Against measurements on dense films and bulk glasses of oxides and oxynitrides, this method's mean error, and its root-mean-square error in a change, were: density 1% low and 5% (45 cases); Young's modulus 18% low and 21% (29 cases); index 1% high and 3% (34 cases); dielectric constant κ 3% low and 37% (76 cases); Tauc gap 13% low and 23% (31 cases, and 1 with no value). Over amorphous materials of all sorts, they were 1% high and 2% for 50 bond lengths, and 1% high and 13% for 53 coordination numbers. No formation energy or thermal conductivity was compared.", "properties": {"density": {"bar": "met", "least_change_taken_as_resolved": "12%"}, "Young's modulus": {"bar": "missed, with an error in a change of 21% (23% among films), against a bar of 11% and 64% for predicting no change", "least_change_taken_as_resolved": "26%"}, "refractive index": {"bar": "missed, with an error in a change of 4.1% among films, against a bar of 3.5% and 19% for predicting no change", "least_change_taken_as_resolved": "7%"}, "dielectric constant κ": {"bar": "missed, with an error in a change of 37% (45% among films), against a bar of 15% and 90% for predicting no change", "least_change_taken_as_resolved": "45%"}, "Tauc gap": {"bar": "missed, with an error in a change of 23%, against a bar of 9% and 39% for predicting no change", "least_change_taken_as_resolved": "26%"}, "mean bond length": {"bar": "missed, with an error in a change of 2.7% among films, against a bar of 2% and 22% for predicting no change", "least_change_taken_as_resolved": "4%"}, "mean coordination number": {"bar": "missed, with an error in a change of 13% (15% among films), against a bar of 10% and 69% for predicting no change", "least_change_taken_as_resolved": "17%"}}}, "density_g_per_cm3": {"mean": 2.896, "standard_error": 0.044, "cells": 6}, "youngs_modulus_gpa": {"mean": 134.849, "standard_error": 7.799, "cells": 6}, "refractive_index": {"mean": 1.633, "standard_error": 0.011, "cells": 4}, "static_dielectric_constant": {"mean": 6.91, "standard_error": 0.356, "cells": 4}, "tauc_gap_ev": {"mean": 5.94, "standard_error": 0.027, "cells": 4}, "mean_coordination": {"mean": 4.238, "standard_error": 0.052, "cells": 6}, "mean_bond_length_angstrom": {"mean": 1.735, "standard_error": 0.004, "cells": 6}, "formation_energy_ev_per_atom": {"mean": -3.036, "standard_error": 0.005, "cells": 6}, "reuss_lower_bound_on_youngs_modulus_gpa": 129.332, "neighbours": {"Al": {"O": {"number": 4.56, "median_distance_angstrom": 1.812}}, "B": {"O": {"number": 3.224, "median_distance_angstrom": 1.393}}, "O": {"Al": {"number": 2.306, "median_distance_angstrom": 1.812}, "B": {"number": 0.519, "median_distance_angstrom": 1.393}}}, "spectrum": {"note": "Near and below the gap it includes the defect states that so fast a quench leaves.", "photon_energy_ev": [4.9, 5.4, 5.9, 6.4, 6.9, 7.4, 7.9, 8.4, 8.9], "epsilon_2": [0.0, 0.0, 0.014, 0.053, 0.162, 0.288, 0.528, 0.711, 0.951]}, "notes_on_the_results": {"remarks": ["HSE06's highest filled and lowest empty levels at Γ, which may be a defect's, lie 5.68, 5.88, 5.70, 5.57 eV apart in the cells. It puts the six levels on each side of the gap 1.15 eV further apart, on average, than r²SCAN does.", "Tauc's line is fitted to the cells' mean r²SCAN spectrum of independent electrons, raised by that much, where α is 30,000 to 200,000 cm⁻¹. α first reaches 10,000 cm⁻¹ at 6.45 eV and 100,000 cm⁻¹ at 7.85 eV.", "The cells' own indices are 1.604, 1.646, 1.655, 1.627, and those cells' mean density is 2.891 g/cm³."]}, "run_times": ["melt and quench on the learned potential PET-MAD-S 1.6 (with VASP's single points, to correct its pressure), 4 runs (100 atoms): 2,738 to 7,703 s each on 4 vCPUs (AMD EPYC, Intel Xeon).", "r²SCAN+rVV10 relaxation in VASP, 6 runs (100 atoms): 159 to 470 s each on 16 vCPUs (AMD EPYC, Intel Xeon).", "r²SCAN response to a field in VASP, 4 runs (100 atoms): 382 to 1,039 s each on 16 vCPUs (AMD EPYC, Intel Xeon).", "r²SCAN+rVV10 force constants in VASP, 4 runs (100 atoms): 340 to 530 s each on 16 vCPUs (AMD EPYC, Intel Xeon).", "r²SCAN+rVV10 elastic constants in VASP, 6 runs (100 atoms): 475 to 776 s each on 16 vCPUs (AMD EPYC, Intel Xeon).", "HSE06 levels in VASP, 4 runs (100 atoms): 84 to 142 s each on 16 vCPUs (AMD EPYC, Intel Xeon).", "r²SCAN optical spectrum in VASP, 4 runs (100 atoms): 263 to 545 s each on 16 vCPUs (AMD EPYC, Intel Xeon).", "melt and quench on the learned potential PET-MAD-S 1.6, 2 runs (100 atoms): 7,565 to 7,659 s each on 4 vCPUs (AMD EPYC)."]}